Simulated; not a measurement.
{"formula": "La2Rh4SnSb3", "space_group": "P-4m2", "property": "Bader charges", "method": {"name": "r²SCAN, with Bader's analysis of the density", "program": "our DFT code", "known_error": "In our tests on over 100 crystals, our DFT code's and VASP's mean charges of an element differed by 0.01 e in the median, and by about 0.3 e at most, in perchlorates, where our DFT code's match a calculation with all the electrons."}, "notes": ["Sites are numbered by element in the order of the structure's list, and are given only where an element's atoms differ by 0.05 e or more.", "A Bader charge is not an oxidation state: in a salt it's usually smaller, and in an alloy it also counts how the atoms share the space.", "Our own script averages the atoms' charges, and gives any maximum of the density on a bond between two like atoms of a non-metal or metalloid to those atoms.", "Electrons between the atoms, as in an electride, count as an atom's unless the density has a maximum there.", "The values leave out spin–orbit coupling.", "The remaining notes are on the crystal's structure and ground state.", "The magnetic orders were compared without spin–orbit coupling, which is strong on Rh, and can change which is lowest."], "caution": "The crystal's structure or ground state is in some doubt; see the notes after the results.", "structure": {"cell": {"a": 4.525, "c": 10.608}, "sites": [["La", "2g", 0, 0.5, 0.2482], ["Rh", "1a", 0, 0, 0], ["Rh", "1b", 0.5, 0.5, 0], ["Rh", "2g", 0, 0.5, 0.6261], ["Sn", "1c", 0.5, 0.5, 0.5], ["Sb", "1d", 0, 0, 0.5], ["Sb", "2g", 0, 0.5, 0.8694]], "relaxed_in": "r²SCAN", "starting_structure": "a calculated one from the Alexandria database"}, "values": {"mean_charges_e": {"La": 1.59, "Rh": -0.86, "Sn": 0.32, "Sb": -0.02}, "charges_of_unlike_sites_e": {"Rh1": -0.66, "Rh2": -0.66, "Rh3": -1.06, "Sb1": 0.03, "Sb2": -0.04}, "mean_basin_volumes_Å3": {"La": 22.4, "Rh": 21.2, "Sn": 20.0, "Sb": 22.5}}, "ground_state": {"method": "r²SCAN", "program": "our DFT code", "energy_above_hull_meV_per_atom": 0, "magnetic_order": "ferromagnetic", "kind_of_order_is_decided_in_this_method": false}, "notes_on_the_results": {"notes": ["The remaining notes are on the crystal's structure and ground state.", "The magnetic order is undecided, since the lowest states are too close to rank with confidence. DFT often gives a metal weak moments that the real one lacks, so this one's may not be real."]}, "run_times": {"this_property": ["Our DFT code, r²SCAN single point with Bader charges (10 atoms, 512 k-points, spin-polarised): 44 s on 16 vCPUs (AMD EPYC)."]}}